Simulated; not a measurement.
{"formula": "MnP4O11", "space_group": "P2_1/c", "property": "refractive index and optical absorption", "method": {"name": "r²SCAN+U by independent particles, moved to HSE06's gap, without excitons, local fields, phonons or spin–orbit coupling", "program": "dft", "known_error": "We have no test on magnets, and in our tests on 54 other crystals with direct gaps over 1.2 eV, it missed the refractive index measured below the gap by 3% on average."}, "notes": ["In a magnet one shift for all transitions is crude, and those within an ion's own shell, which colour many such crystals, are missing.", "The onsets share the error of HSE06's gap. We have no test on such salts of divalent manganese, and in our tests on ten ionic halides without moments, to which it gave 4 to 6 eV, HSE06 was 1.1 to 2.6 eV narrower than the measured band gap.", "The remaining notes are on the crystal's structure and ground state.", "In our tests on oxides of divalent Mn or Ni, the gap in r²SCAN with a U was mostly too narrow, by up to 1.8 eV.", "r²SCAN+U can choose the wrong magnetic order, or give one to a crystal that really has none."], "caution": "The crystal's structure or ground state is in some doubt; see the notes after the results.", "values": {"refractive_index_at_long_wavelengths": 1.56, "electronic_permittivity": 2.43, "refractive_index_at_589_nm": 1.57, "refractive_index_at_589_nm_by_polarisation": {"along b": 1.55, "at 8° from c": 1.57, "nearly perpendicular to the bc plane": 1.59}, "birefringence_at_long_wavelengths": 0.036, "birefringence_at_589_nm": 0.037, "abbe_number": 73, "onset_of_direct_absorption_at_1_per_μm_eV": 6.33, "onset_above_band_gap_eV": 1.05, "onset_of_direct_absorption_at_10_per_μm_eV": 8.56, "direct_absorption_at_589_nm_per_μm": 0, "efficiency_of_an_ideal_solar_cell_0.5_μm_thick_by_direct_absorption_percent": 0.0}, "structure": {"cell": {"a": 5.497, "b": 22.481, "c": 7.554, "beta": 109.76}, "sites": [["Mn", "4e", 0.003, 0.1133, 0.3707], ["P", "4e", 0.312, 0.0721, 0.8178], ["P", "4e", 0.3346, 0.679, 0.5546], ["P", "4e", 0.4003, 0.6962, 0.9634], ["P", "4e", 0.4033, 0.0335, 0.2057], ["O", "4e", 0.0857, 0.0745, 0.6475], ["O", "4e", 0.1047, 0.656, 0.4088], ["O", "4e", 0.1927, 0.6835, 0.0402], ["O", "4e", 0.2253, 0.0427, 0.3106], ["O", "4e", 0.2384, 0.0458, 0.9841], ["O", "4e", 0.2717, 0.6956, 0.7348], ["O", "4e", 0.3432, 0.5629, 0.2504], ["O", "4e", 0.3545, 0.1633, 0.4829], ["O", "4e", 0.4236, 0.1362, 0.8844], ["O", "4e", 0.4439, 0.5383, 0.6943], ["O", "4e", 0.4706, 0.7335, 0.4979]], "relaxed_in": "r²SCAN+U (U = 1.7 eV on Mn)", "starting_structure": "a calculated one from the Materials Project"}, "ground_state": {"method": "r²SCAN+U", "program": "dft", "energy_above_hull_meV_per_atom": 0, "magnetic_order": "ferromagnetic", "kind_of_order_is_decided_in_this_method": false}, "notes_on_the_results": {"notes": ["Every transition is moved up by 1.08 eV, which makes the least direct gap 5.31 eV, as in HSE06. The band gap in HSE06 is 5.28 eV, and without phonons nothing is absorbed between the two.", "The transition across r²SCAN+U's least direct gap, at Γ, is forbidden or nearly so: its Kane energy 2|p|²/m is under 0.01 eV. The first transition at that point whose mean Kane energy is 1 eV or more lies 2.52 eV higher.", "Direct absorption that is under 1 per μm, but can still matter in a thick piece, begins at the least direct gap of 5.31 eV.", "Some polarisation reaches 1 per μm at 6.25 eV, and at 6.39 eV all of them do, a spread of 0.13 eV. The first polarisation lies nearly perpendicular to the ab plane and the last at 5° from a, 89° apart.", "Up to 12 eV, the mean ε₂, smoothed, has a peak of 2.8 at 11.2 eV.", "The remaining notes are on the crystal's structure and ground state.", "The magnetic order is undecided, since the lowest states are too close to rank with confidence.", "The gap depends on the order: in r²SCAN+U and on the same k-points, another state, with opposed spins and no net moment, has a gap that is 0.10 eV wider."]}, "run_times": {"this_property": ["HSE06 single point with band energies (64 atoms, 10 k-points, bands at 6 k-points, spin-polarised): 2.1 min on 32 vCPUs (AMD EPYC).", "r²SCAN+U single point with independent-particle optics, 2 runs (64 atoms, 48 k-points, spin-polarised): 4.6 min (1 k-point for the optics, 129 empty bands) and 1.8 h (208 empty bands) on 16 vCPUs (AMD EPYC).", "Together these used 32 vCPU-hours."]}}